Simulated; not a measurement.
{"property": "capture of carriers at a defect's level", "host": "monoclinic HfO₂", "formula": "HfO2", "space_group": "P2_1/c", "defect": "C on a site of O next to Y on a site of Hf", "symbol": "C_O–Y_Hf", "level": "(+1/0)", "lies_on": "site 2 of O's 2 kinds (3 Hf at a mean 2.08 Å in the crystal)", "series": ["Capture at the levels of C_O–Y_Hf in monoclinic HfO₂", "Capture at the (+1/0) level of C_O in monoclinic HfO₂, alone and with a neighbouring defect", "Capture at the (+1/0) level of Y_Hf in monoclinic HfO₂, alone and with a neighbouring defect"], "method": "Every value is calculated by DFT, and not measured, in our plane-wave PAW DFT code. Each is under its method's name: the screened hybrid HSE06; DD-r²SCAN, which is r²SCAN with a share of 1/ε∞ = 0.22 of unscreened exact exchange; the middle-range hybrid HISS; or plain r²SCAN, whose gap is too narrow. The cell has 144 sites, on r²SCAN's lattice, with one mean-value k-point and smooth cutoffs centred on 510 eV (HSE06 and HISS) and 540 eV (DD-r²SCAN and r²SCAN). Each charge's start came from a search of many sites, shapes and spins in r²SCAN and HSE06, on an earlier build. HSE06 relaxed those starts. To find two states that a downhill path joins, one charge's structure is then given the other charge and relaxed. Each method relaxed both states at those spins, and followed each along the line through the minima, with closed shells kept unpolarised. Lower electronic states were searched for at both minima's structures, and not at the other points. The points take a looser SCF tolerance than the default, which moved a test's energy by under 0.2 meV. Where the carrier leaves its orbital on the defect, the difference of the two curves is extended as a straight line. Levels have Kumagai and Oba's correction (Phys. Rev. B 89, 195205), and count from that method's own band edges. The ions beyond the cell are added, as a second vibration that a point charge displaces, to the relaxation energies, Huang–Rhys factors, light, barriers and cross-sections. Cross-sections follow Alkauskas, Yan and Van de Walle (Phys. Rev. B 90, 075202), on each method's anharmonic curves. All take HSE06's electron–phonon coupling with the bands within 26 meV of the edge, uncorrected for the cell's charge, and a point charge's Sommerfeld factor at HSE06's harmonic mean mass. That analysis is by our own code. There is no spin–orbit coupling, dispersion term, vibrational entropy or narrowing of the gap by vibrations.", "lab_check": {"result": "This kind missed most of the marks that were set before it was compared with measurements. Only its levels passed. The figures are HSE06's, mostly for Si, Ge and GaN, and no gate oxide or silicon nitride was checked.", "levels": "Passed in HSE06 and DD-r²SCAN, and missed in the other two. 55 of 57 were found, and missed by 0.13 eV on average (10% of the gap), and by up to 0.67. DD-r²SCAN's missed by 0.13, HISS's by 0.18 and r²SCAN's by 0.28. Differences within a host missed by 0.14 eV, which is 90% of their mean size, though those over 0.2 eV had the right sign in 93% of pairs. The only three in oxides (Ga₂O₃ and ZnO) were all about 0.4 eV too shallow (34 to 71% of their depth). HSE06's gaps of GaN and AlN are 8% too narrow, and the other hybrids' 5 to 16% too wide. Oxides' gaps may be further off.", "relaxation_energies": "Missed. 20 were too large by 0.17 eV on average (53% of the measured mean), as an offset and not a factor, and the other hybrids' were larger still. In GaN about 0.07 eV of that comes from how the measured ones are defined. Changes within a host were good to 28%, and those over 0.1 eV had the right sign in 96% of pairs. Ten phonon energies were 37% too low, largely as they leave out the ions beyond the cell.", "light": "Missed. All 16 energies were too low, by 0.45 eV on average (17%; DD-r²SCAN's missed by 12% and HISS's by 11%) and by up to 1.3 in ZnO, though changes over 0.2 eV within a host all had the right sign. Ten widths in GaN were within 11% on average, but their order was unreliable.", "cross_sections": "Missed badly. 30 of 44 got a value. The 16 that release under three times their relaxation energy were off by a median factor of 10, and by up to 10⁵. The other 14 were off by a median factor of about 6,000, and by up to 10¹⁰ or more, nearly all too low, as were all 7 at attractive centres.", "barriers": "Missed. The cross-sections' own had a value for only 11, which missed by 0.02 eV on average, or as much as their size. Of the 16 classical barriers on the curves, 8 were under 0.1 eV, and the rest were 0.12 to 2.3 eV. So a high barrier or a small cross-section here doesn't show that the real capture is slow."}, "known_error": "A random sample, of 69 levels of 25 defects, was repeated in HSE06 in a cell about twice as large, at one k-point. In gaps over 2 eV the levels moved by 0.3% of the gap on average, the relaxation energies by 1.5% of their mean and the barriers by 5% of theirs. In narrower gaps those were 1.3%, 7% and 27%, the last mostly in a few cases. Cross-sections typically moved under twofold, but at worst by over 10⁵ (in Ge). By the later, fuller set of those repeats, about one in nine distances between the minima, and one in seven Huang–Rhys factors, moved by 10% or more. Searching 26 crossings in all coordinates changed their barriers by about 20% of their mean, and lowered 5 by over 0.1 eV. In a small cell, VASP's HSE06 repeated 172 sums of the two relaxation energies to 0.3% of their mean in the wider gaps, and to 0.5% in the narrower. In one more it ended in another electronic state, and was 55% higher. A barrier that rests on an extended curve is rough. Searching 61 defects again, with three times the random moves, found a lower state at 7 of their 183 stable charges (4%).", "definitions": "Q is the mass-weighted distance along the straight line from the higher charge's minimum (x = 0) to the lower's (x = 1). A charge's relaxation energy is its energy at the other's structure above its own minimum. Its phonon energy is from the cell's curvature along Q about that minimum, and its Huang–Rhys factor counts the phonons in its relaxation. A barrier on the curves is the least classical energy at which the two states meet, with the carrier at its band's edge. Tunnelling or a crossing off the line can make a real activation energy far lower, and a repulsive centre's field adds to it. Marcus's is (released − λ)²/4λ, for the mean relaxation energy λ, where the two are within twofold. A capture is inverted if it releases more than the final charge's relaxation energy. Light's energies are vertical ones, between the level and that band's edge. They're given where they lie in the gap and both charges keep the carrier on the defect, and don't show that it glows. A width is at half height, for a Gaussian. It takes one vibration along the line for all those in the cell, and so is narrower than they would give wherever soft and stiff ones both take part. A cross-section is for direct capture by many phonons alone, into one final structure, and is the coefficient over √(3kT/m), with the density-of-states mass. It leaves out capture through excited or hydrogen-like states, other vibrations, Auger capture and light, so a real one can be far larger. The carrier is taken to be in its band, though many oxides trap holes by themselves. A host's atom between the sites, with an empty site beside it, has sometimes just swung aside by about 1 Å, with its bonds whole. A small v is a vacancy.", "notes_with_values_in_HSE06_unless_they_name_another_method": ["In this host HSE06 traps a hole with no defect, about 0.11 eV from its band's edge. So a defect binds one only by as much as its level is deeper than that.", "Some of these results are doubtful; see the notes after them."], "band_gap_eV": {"HSE06": 5.72, "DD-r²SCAN": 6.58, "HISS": 6.58, "r²SCAN": 4.59}, "level_above_valence_band_eV": {"HSE06": 2.93, "DD-r²SCAN": 3.26, "HISS": 3.47, "r²SCAN": 2.09}, "distance_between_the_minima_u½Å": {"HSE06": 2.56, "DD-r²SCAN": 2.55, "HISS": 2.54, "r²SCAN": 2.53}, "longest_move_of_an_atom_Å": {"HSE06": 0.17, "DD-r²SCAN": 0.16, "HISS": 0.16, "r²SCAN": 0.17}, "part_of_each_relaxation_energy_from_ions_beyond_the_cell_eV": 0.28, "states": [{"charge": 1, "net_spin_μB": 0, "structure_in_HSE06": "One C lies 0.87 Å from a 3-fold site of O, with 1 O at 1.32 Å and 2 Hf at 2.20 to 2.28 Å. One Y lies on a 7-fold site of Hf, with 6 O at 2.15 to 2.33 Å. Those two atoms are 3.01 Å apart.", "relaxation_energy_eV": {"HSE06": 1.24, "DD-r²SCAN": 1.29, "HISS": 1.33, "r²SCAN": 1.15}, "phonon_energy_meV": {"HSE06": 36, "DD-r²SCAN": 37, "HISS": 38, "r²SCAN": 35}, "Huang_Rhys_factor": {"HSE06": 30.0, "DD-r²SCAN": 30.0, "HISS": 31.0, "r²SCAN": 28.0}}, {"charge": 0, "net_spin_μB": 1, "structure_in_HSE06": "One C lies 0.78 Å from a 3-fold site of O, with 1 O at 1.46 Å, 2 Hf at 2.14 to 2.22 Å and 1 Y at 2.83 Å. One Y lies on a 7-fold site of Hf, with 6 O at 2.16 to 2.35 Å and 1 C at 2.83 Å. Those two atoms are 2.83 Å apart.", "relaxation_energy_eV": {"HSE06": 1.23, "DD-r²SCAN": 1.27, "HISS": 1.31, "r²SCAN": 1.16}, "phonon_energy_meV": {"HSE06": 34, "DD-r²SCAN": 35, "HISS": 36, "r²SCAN": 33}, "Huang_Rhys_factor": {"HSE06": 31.0, "DD-r²SCAN": 32.0, "HISS": 32.0, "r²SCAN": 30.0}}], "electron_capture": {"reaction": "C_O–Y_Hf(+1) + e⁻ → C_O–Y_Hf(0)", "centre": "attractive", "energy_released_eV": {"HSE06": 2.79, "DD-r²SCAN": 3.32, "HISS": 3.11, "r²SCAN": 2.5}, "Marcus's_barrier_eV": {"HSE06": 0.49, "DD-r²SCAN": 0.82, "HISS": 0.61, "r²SCAN": 0.39}, "emitted_light_eV": {"HSE06": 1.56, "DD-r²SCAN": 2.05, "HISS": 1.8, "r²SCAN": 1.34}, "its_width_at_0_K_eV": {"HSE06": 0.55, "DD-r²SCAN": 0.57, "HISS": 0.58, "r²SCAN": 0.54}, "absorbed_light_that_frees_the_carrier_eV": {"HSE06": 4.03, "DD-r²SCAN": 4.61, "HISS": 4.44, "r²SCAN": 3.65}, "doubts_on_the_cross_section": "An attractive centre often captures much faster through its hydrogen-like states.", "direct_multiphonon_cross_section_at_300_K_cm²": {"HSE06": 3.8e-20, "DD-r²SCAN": 2.7e-23, "HISS": 2.4e-21, "r²SCAN": 5.9e-19}, "its_range_among_the_hybrids_in_decades": 3.1, "in_HSE06": {"coupling_eV_per_u½Å": 0.007, "coupling_taken_at": "C_O–Y_Hf(0)", "Sommerfeld_factor_at_300_K": 10.0, "coefficient_at_300_K_cm³_per_s": 3.6e-13, "cross_section_cm²": {"150 K": 8.9e-21, "450 K": 2.1e-19}, "its_activation_energy_near_300_K_eV": 0.09}}, "hole_capture": {"reaction": "C_O–Y_Hf(0) + h⁺ → C_O–Y_Hf(+1)", "centre": "neutral", "energy_released_eV": {"HSE06": 2.93, "DD-r²SCAN": 3.26, "HISS": 3.47, "r²SCAN": 2.09}, "Marcus's_barrier_eV": {"HSE06": 0.59, "DD-r²SCAN": 0.76, "HISS": 0.88, "r²SCAN": 0.19}, "emitted_light_eV": {"HSE06": 1.69, "DD-r²SCAN": 1.97, "HISS": 2.14, "r²SCAN": 0.93}, "its_width_at_0_K_eV": {"HSE06": 0.55, "DD-r²SCAN": 0.56, "HISS": 0.58, "r²SCAN": 0.53}, "absorbed_light_that_frees_the_carrier_eV": {"HSE06": 4.16, "DD-r²SCAN": 4.53, "HISS": 4.77, "r²SCAN": 3.25}, "direct_multiphonon_cross_section_at_300_K_cm²": {"HSE06": 6.7e-21, "DD-r²SCAN": 1.3e-22, "HISS": 1.8e-23, "r²SCAN": 5.8e-17}, "its_range_among_the_hybrids_in_decades": 2.6, "in_HSE06": {"coupling_eV_per_u½Å": 0.019, "coupling_taken_at": "C_O–Y_Hf(+1)", "Sommerfeld_factor_at_300_K": 1.0, "coefficient_at_300_K_cm³_per_s": 4.5e-14, "cross_section_cm²": {"150 K": 6.8e-22, "450 K": 6.9e-20}, "its_activation_energy_near_300_K_eV": 0.13}}, "agreement_between_methods": {"the_level_lies": {"in the gap's upper half": "HSE06 and HISS", "in the gap's lower half": "DD-r²SCAN and r²SCAN"}, "the_lower_barrier_on_the_curves_is": {"the electron's": "HSE06 and HISS", "the hole's": "DD-r²SCAN and r²SCAN"}, "the_electron's_capture_is": {"inverted": "HSE06, DD-r²SCAN, HISS and r²SCAN"}, "the_hole's_capture_is": {"inverted": "HSE06, DD-r²SCAN, HISS and r²SCAN"}, "range_of_λ_among_the_hybrids_as_percent_of_its_mean": 7}, "atoms_in_HSE06": {"orbital_that_takes_the_carrier": "By Löwdin's projections at x = 0.5 and one k-point, which can make like atoms differ, it has 60% on C1 (mostly p), 8% on O1 (mostly p) and 5% on Hf1 (mostly d), and 1% on the half of the atoms that is furthest from the defect.", "bonds_and_near_distances_that_change_most_Å_from_+1_to_0": ["C1–Y1 3.006 → 2.826", "O1–C1 1.325 → 1.460", "Hf3–C1 3.034 → 3.146", "Hf4–C1 3.192 → 3.089", "Hf1–O1 2.329 → 2.226", "Hf4–O1 2.303 → 2.221"], "columns": "atom | place at x = 0, in Å from the defect's middle | move to x = 1, in Å | moments at x = 0 and 1, in μB | Bader charges likewise", "nearest_atoms": ["Y1 | -0.42 0.40 -1.39 | 0.00 -0.02 0.05 | 0.00 0.02 | 2.26 2.26", "C1 | 0.42 -0.40 1.39 | -0.11 0.10 -0.08 | 0.00 0.57 | 0.01 -0.59", "O1 | 0.20 -0.71 2.66 | -0.05 -0.09 0.02 | 0.00 0.09 | -1.32 -1.27", "O2 | 0.77 -1.27 -2.04 | 0.01 0.00 -0.01 | 0.00 0.01 | -1.37 -1.38", "O3 | 1.43 1.43 -0.94 | 0.00 -0.01 -0.02 | 0.00 0.00 | -1.38 -1.38", "O4 | -1.13 1.88 -2.84 | 0.01 -0.01 0.01 | 0.00 0.00 | -1.41 -1.41", "Hf1 | -1.08 -2.00 1.19 | 0.04 0.04 0.00 | 0.00 0.07 | 2.62 2.60", "Hf2 | 2.25 0.86 0.87 | -0.08 -0.02 0.02 | 0.00 0.05 | 2.68 2.67", "O5 | -1.55 1.93 -0.12 | -0.01 0.03 0.00 | 0.00 0.01 | -1.41 -1.41", "O6 | -2.01 -0.86 -0.32 | -0.04 -0.01 -0.01 | 0.00 0.01 | -1.42 -1.42", "O7 | -1.59 -0.75 -3.05 | 0.00 0.00 0.01 | 0.00 0.00 | -1.41 -1.41", "O8 | 0.84 -2.82 1.48 | -0.02 -0.13 0.05 | 0.00 0.03 | -1.35 -1.37", "O9 | 2.82 -0.69 2.23 | -0.01 -0.01 0.00 | 0.00 0.01 | -1.39 -1.39", "O10 | 0.87 2.23 1.55 | 0.07 0.15 -0.04 | 0.00 0.03 | -1.34 -1.35", "Hf3 | 1.72 -2.27 3.39 | -0.05 0.01 -0.04 | 0.00 0.02 | 2.75 2.76", "Hf4 | -1.36 0.43 3.90 | 0.05 -0.04 -0.06 | 0.00 0.02 | 2.77 2.78"]}, "curves_in_HSE06": {"columns": "x | Q in u½Å | the cell's energy in eV above its own minimum, of C_O–Y_Hf(+1) | of C_O–Y_Hf(0). Brackets mark a point that the curve leaves out, as one charge's electrons are changing their state there or before it, and a dash one that wasn't obtained.", "points": ["-1.56 | -3.99 | 2.590 | –", "-1.14 | -2.93 | 1.400 | (4.157)", "-0.76 | -1.93 | 0.605 | 2.895", "-0.37 | -0.96 | 0.146 | 1.785", "0.00 | 0.00 | 0.000 | 0.941", "0.25 | 0.64 | 0.063 | 0.526", "0.50 | 1.28 | 0.248 | 0.232", "0.75 | 1.92 | 0.548 | 0.057", "1.00 | 2.56 | 0.954 | 0.000", "1.39 | 3.56 | 1.778 | 0.135", "1.83 | 4.67 | 2.930 | 0.591", "2.28 | 5.84 | 4.325 | 1.390", "2.77 | 7.09 | (5.923) | 2.588"]}, "host_crystal": {"primitive_cell_Å": ["5.1136 0.0000 -0.0068", "0.0000 5.1816 0.0000", "-0.8647 0.0000 5.2237"], "supercell_matrix": [[-1, 2, -1], [1, 2, 1], [2, -1, -1]], "nearest_image_Å": 12.4, "means_over_directions_in_r²SCAN": {"optical_permittivity": 4.55, "static_permittivity": 17.6, "mean_longitudinal_optical_phonon_meV": 83}, "masses_of_one_band_and_valley_in_HSE06": {"electron": {"density_of_states": 1.6, "harmonic_mean": 1.3}, "hole": {"density_of_states": 3.1, "harmonic_mean": 2.7}}}, "notes_on_the_results": {"notes_with_values_in_HSE06_unless_they_name_another_method": ["This C_O–Y_Hf(+1) lies 0.04 eV above the lowest that was found at that charge. The level between the two charges' lowest states is at 2.97 eV from the valence band's edge.", "C_O–Y_Hf(+1) is never the lowest charge (a negative U), by at least 0.16 eV: +2 and 0 are equal at 3.13 eV from the valence band's edge.", "At its own structure C_O–Y_Hf(+1) has a lower electronic state than the one whose values are given: by 0.07 eV in DD-r²SCAN (net spin 0 μB), 0.03 eV in HISS (net spin 0 μB) and 0.04 eV in r²SCAN (net spin 0 μB).", "At the other charge's structure C_O–Y_Hf(+1) has a lower electronic state than the one whose values are given: by 0.08 eV in HSE06 (net spin 0 μB), 0.19 eV in DD-r²SCAN (net spin 0 μB), 0.12 eV in HISS (net spin 0 μB) and 0.14 eV in r²SCAN (net spin 0 μB).", "When the lowest C_O–Y_Hf(+1) was given an electron, it relaxed to a state 2.22 eV above the lowest C_O–Y_Hf(0)."]}, "run_times": ["HSE06 relaxation and search for lower electronic states in our DFT code, 4 runs (144 atoms): 33 to 60 s each on one H100.", "HSE06 in our DFT code: both charges' relaxations, the points of both curves, and the searches for lower electronic states (144 atoms): 329 s on one H100.", "HSE06 relaxation of the perfect supercell, and band edges in the primitive cell, in our DFT code (144 atoms): 19 s on one H200.", "HSE06 electron–phonon couplings with the band edges in our DFT code (144 atoms): 167 s on one H100.", "DD-r²SCAN in our DFT code: both charges' relaxations, the points of both curves, and the searches for lower electronic states (144 atoms): 554 s on one H100.", "DD-r²SCAN relaxation of the perfect supercell, and band edges in the primitive cell, in our DFT code (144 atoms): 17 s on one H200.", "HISS in our DFT code: both charges' relaxations, the points of both curves, and the searches for lower electronic states (144 atoms): 681 s on one H100.", "HISS relaxation of the perfect supercell, and band edges in the primitive cell, in our DFT code (144 atoms): 49 s on one H200.", "r²SCAN in our DFT code: both charges' relaxations, the points of both curves, and the searches for lower electronic states (144 atoms): 2,826 s on 32 vCPUs (AMD EPYC 9755).", "r²SCAN relaxation of the perfect supercell, and band edges in the primitive cell, in our DFT code (144 atoms): 20 s on 32 vCPUs (AMD EPYC)."]}